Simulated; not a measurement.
{"formula": "Sc4MgZr", "space_group": "C2/m", "property": "altermagnetism and spin splitting", "method": {"name": "r²SCAN", "program": "dft", "known_error": "Its classing of a given order agreed with a second analysis for all 137 antiferromagnets in our tests, so it is as sure as the calculated order and structure."}, "notes": ["The remaining notes are on the crystal's structure and ground state.", "r²SCAN can give a metal moments that are too large, or that the real one lacks, and can choose the wrong order."], "values": {"is_altermagnet": false, "largest_spin_moment_within_a_sphere_μB": 0.53}, "structure": {"cell": {"a": 10.23, "b": 4.612, "c": 6.531, "beta": 109.08}, "sites": [["Sc", "4i", 0.3325, 0, 0.1751], ["Sc", "4i", 0.3347, 0, 0.6595], ["Mg", "2a", 0, 0, 0], ["Zr", "2c", 0, 0, 0.5]], "relaxed_in": "r²SCAN", "starting_structure": "a calculated one from the Alexandria database"}, "ground_state": {"method": "r²SCAN", "program": "dft", "energy_above_hull_meV_per_atom": 79, "magnetic_order": "antiferromagnetic"}, "notes_on_the_results": {"notes": ["In the calculated order, spins are opposed in all of the Zr–Zr pairs at 4.61 Å and in half at 5.61 Å. The real crystal's pattern can be another.", "It isn't an altermagnet, since a translation takes one spin's atoms to the other's, which makes the two spins' bands the same at every k-point. None of the orders that were searched is one."]}}